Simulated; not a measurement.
{"formula": "Mg6Pd2Au", "space_group": "P-3m1", "property": "electric field gradients and quadrupole couplings", "method": {"name": "r²SCAN", "program": "our DFT code", "known_error": "These runs use's own PAW data, which differ from the ground state's."}, "notes": ["The gradients are for atoms at rest. Vzz is the tensor's principal value of largest size. A coupling is the size of eQVzz/h, for the isotope's tabulated quadrupole moment Q (Stone, IAEA, INDC(NDS)-0833, 2021). A site's number counts its element's sites in the structure's order.", "Spin–orbit coupling is left out, which can move the gradients at and beside Au. In our tests it moved some heavy elements' by next to nothing, and Bi's in Bi₂Se₃ by over half."], "caution": "Some of these results are doubtful; see the notes after them.", "structure": {"cell": {"a": 4.625, "c": 8.754}, "sites": [["Mg", "2c", 0, 0, 0.3024], ["Mg", "2d", "1/3", "2/3", 0.0926], ["Mg", "2d", "1/3", "2/3", 0.4364], ["Pd", "2d", "1/3", "2/3", 0.7462], ["Au", "1a", 0, 0, 0]], "relaxed_in": "r²SCAN", "starting_structure": "a calculated one from the Alexandria database"}, "values": {"sites": {"Mg1": {"Vzz_1e21_V_per_m2": 0.73, "asymmetry": 0.0, "isotope": "25Mg", "quadrupole_coupling_size_MHz": 3.53, "highest_NQR_line_MHz": 1.06}, "Mg2": {"Vzz_1e21_V_per_m2": 0.53, "asymmetry": 0.0, "isotope": "25Mg", "quadrupole_coupling_size_MHz": 2.55, "highest_NQR_line_MHz": 0.766}, "Mg3": {"Vzz_1e21_V_per_m2": -1.15, "asymmetry": 0.0, "isotope": "25Mg", "quadrupole_coupling_size_MHz": 5.54, "highest_NQR_line_MHz": 1.66}, "Pd": {"Vzz_1e21_V_per_m2": -1.43, "asymmetry": 0.0, "isotope": "105Pd", "quadrupole_coupling_size_MHz": 22.8, "highest_NQR_line_MHz": 6.83}, "Au": {"Vzz_1e21_V_per_m2": 3.93, "asymmetry": 0.0, "Vzz_axis": "along c (towards a neighbouring Mg)", "isotope": "197Au", "quadrupole_coupling_size_MHz": 52.0, "highest_NQR_line_MHz": 26.0}}}, "ground_state": {"method": "r²SCAN", "program": "our DFT code", "energy_above_hull_meV_per_atom": 57, "magnetic_order": "none"}, "notes_on_the_results": {"notes": ["At Au, a coarser mesh of k-points changes the gradient by 13%.", "By Löwdin's projections in our DFT code, Au's d orbitals hold 9.84 electrons, and dxy + dx²−y² − (dxz + dyz)/2 − dz² is −0.01, with z along the axis of Vzz. These counts move charge from anions to cations, so they compare only between sites with like neighbours, and to about 0.03 electron. A positive imbalance makes Vzz more positive, but uneven p orbitals, which aren't counted, often outweigh it.", "The gradient at Pd is what is left of large parts that cancel. In our repeats of gradients over 0.3 × 10²¹ V/m² that passed our other checks, our DFT code's and VASP's sizes differed by over a quarter at 3 of 36 sites of Pd.", "The gradient at Au is less sure than the known error says. Those of linear gold(I) were 11 to 38% too small, and those of square-planar gold(III) up to 1.9 mm/s off, most of all where the measured one is near zero.", "At Mg1, Mg2, Mg3 and Pd, a coarser mesh of k-points may change the gradient by up to a quarter, or by 0.04 × 10²¹ V/m² where it is small."]}, "run_times": {"this_property": ["Our DFT code, r²SCAN single point with electric field gradients (9 atoms, 3,000 k-points): 1.8 min on 4 vCPUs (Intel Xeon).", "Our DFT code, r²SCAN single point with electric field gradients on a coarser k-mesh as a check (9 atoms, 1,536 k-points): 49 s on 4 vCPUs (Intel Xeon).", "Our DFT code, r²SCAN single point (9 atoms, 648 k-points): 25 s on 4 vCPUs (Intel Xeon).", "Together these used 12 vCPU-minutes."]}}